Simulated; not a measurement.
{"material": "amorphous Si₅₅Al₄₅ oxide", "family": "silicate glasses and oxynitrides", "design": {"base": "Si", "second": "Al", "second_percent": 45, "third": null, "third_percent": 0, "fourth": null, "fourth_percent": 0, "nitrogen": 0}, "nominal_atomic_percent": {"Al": 16.22, "O": 63.96, "Si": 19.82}, "method": "The learned potential PET-MAD-S 1.6 cooled 6 melts of about 99 atoms (starting temperature 3900 to 4300 K) at 86 to 95 K/ps, with its pressure corrected to DFT's, to 45% of their starting temperature, and then to 300 K in a few ps. r²SCAN+rVV10 then relaxed each glass's atoms and volume at 0 K. Springs kept the hot anions from pairing. So fast a quench leaves more disorder than a real glass has, and the composition may really crystallise or unmix. VASP then calculated the cells in r²SCAN+rVV10 at one k-point, without spin. A cell counts as relaxed if no force is over 0.15 eV/Å. A learned potential proposes how the ions follow a strain or a field, and directions in which it slides are pinned. That can leave one cell's modulus a fifth too high. The moduli are Voigt's averages, an upper bound. Neighbours are counted within 1.32 times the cation's usual distance to its three nearest anions, and their means are over the cations. The mean bond length averages each kind of bond's median. The formation energy is from the elements' crystals and molecules, whose runs had their own cutoff and k-meshes, with no correction. The electrons' responses are plain r²SCAN's. The spectrum is of independent electrons on a finer mesh, with the empty bands raised by HSE06's shift. Tauc's line is fitted where α is 30,000 to 200,000 per cm, and no gap is given where it ends well below the cells' lowest transitions. The index is at 633 nm, from ε∞ in a finite field, with that spectrum's dispersion.", "check_against_measurements": {"summary": "Against measurements on dense films and bulk glasses of oxides and oxynitrides, this method's mean error, and its root-mean-square error in a change, were: density 1% low and 5% (45 cases); Young's modulus 18% low and 21% (29 cases); index 1% high and 3% (34 cases); dielectric constant κ 3% low and 37% (76 cases); Tauc gap 13% low and 23% (31 cases, and 1 with no value). Over amorphous materials of all sorts, they were 1% high and 2% for 50 bond lengths, and 1% high and 13% for 53 coordination numbers. No formation energy or thermal conductivity was compared.", "properties": {"density": {"bar": "met", "least_change_taken_as_resolved": "12%"}, "Young's modulus": {"bar": "missed, with an error in a change of 21% (23% among films), against a bar of 11% and 64% for predicting no change", "least_change_taken_as_resolved": "26%"}, "refractive index": {"bar": "missed, with an error in a change of 4.1% among films, against a bar of 3.5% and 19% for predicting no change", "least_change_taken_as_resolved": "7%"}, "dielectric constant κ": {"bar": "missed, with an error in a change of 37% (45% among films), against a bar of 15% and 90% for predicting no change", "least_change_taken_as_resolved": "57%"}, "Tauc gap": {"bar": "missed, with an error in a change of 23%, against a bar of 9% and 39% for predicting no change", "least_change_taken_as_resolved": "26%"}, "mean bond length": {"bar": "missed, with an error in a change of 2.7% among films, against a bar of 2% and 22% for predicting no change", "least_change_taken_as_resolved": "4%"}, "mean coordination number": {"bar": "missed, with an error in a change of 13% (15% among films), against a bar of 10% and 69% for predicting no change", "least_change_taken_as_resolved": "17%"}}}, "density_g_per_cm3": {"mean": 2.572, "standard_error": 0.025, "cells": 6}, "youngs_modulus_gpa": {"mean": 87.5, "standard_error": 4.024, "cells": 6}, "refractive_index": {"mean": 1.546, "standard_error": 0.006, "cells": 4}, "static_dielectric_constant": {"mean": 5.343, "standard_error": 0.174, "cells": 4}, "tauc_gap_ev": {"mean": 6.378, "standard_error": 0.071, "cells": 4}, "mean_coordination": {"mean": 4.164, "standard_error": 0.012, "cells": 6}, "mean_bond_length_angstrom": {"mean": 1.701, "standard_error": 0.003, "cells": 6}, "formation_energy_ev_per_atom": {"mean": -3.027, "standard_error": 0.008, "cells": 6}, "reuss_lower_bound_on_youngs_modulus_gpa": 72.573, "neighbours": {"Al": {"O": {"number": 4.344, "median_distance_angstrom": 1.792}}, "O": {"Al": {"number": 1.097, "median_distance_angstrom": 1.792}, "Si": {"number": 1.247, "median_distance_angstrom": 1.621}}, "Si": {"O": {"number": 4.017, "median_distance_angstrom": 1.621}}}, "spectrum": {"note": "Near and below the gap it includes the defect states that so fast a quench leaves.", "photon_energy_ev": [5.4, 5.9, 6.4, 6.9, 7.4, 7.9, 8.4, 8.9, 9.4], "epsilon_2": [0.0, 0.007, 0.022, 0.057, 0.145, 0.29, 0.429, 0.643, 0.815]}, "notes_on_the_results": {"remarks": ["HSE06's highest filled and lowest empty levels at Γ, which may be a defect's, lie 5.90, 5.58, 5.81, 6.04 eV apart in the cells. It puts the six levels on each side of the gap 1.14 eV further apart, on average, than r²SCAN does.", "Tauc's line is fitted to the cells' mean r²SCAN spectrum of independent electrons, raised by that much, where α is 30,000 to 200,000 cm⁻¹. α first reaches 10,000 cm⁻¹ at 6.80 eV and 100,000 cm⁻¹ at 8.40 eV.", "The cells' own indices are 1.562, 1.549, 1.536, 1.536, and those cells' mean density is 2.560 g/cm³."]}, "run_times": ["melt and quench on the learned potential PET-MAD-S 1.6 (with VASP's single points, to correct its pressure), 4 runs (100 atoms): 6,593 to 6,959 s each on 4 vCPUs (AMD EPYC).", "r²SCAN+rVV10 relaxation in VASP, 6 runs (97 to 100 atoms): 195 to 468 s each on 16 vCPUs (AMD EPYC, Intel Xeon).", "r²SCAN response to a field in VASP, 4 runs (97 to 100 atoms): 554 to 1,346 s each on 16 vCPUs (AMD EPYC, Intel Xeon).", "r²SCAN response to a field in VASP (again, by damped steps, as the Born charges had missed their sum rule), 4 runs (97 to 100 atoms): 1,381 to 2,627 s each on 16 vCPUs (AMD EPYC).", "r²SCAN+rVV10 force constants in VASP, 4 runs (97 to 100 atoms): 452 to 737 s each on 16 vCPUs (AMD EPYC).", "r²SCAN+rVV10 elastic constants in VASP, 6 runs (97 to 100 atoms): 549 to 1,027 s each on 16 vCPUs (AMD EPYC, Intel Xeon).", "HSE06 levels in VASP, 4 runs (97 to 100 atoms): 92 to 136 s each on 16 vCPUs (AMD EPYC, Intel Xeon).", "r²SCAN optical spectrum in VASP, 4 runs (97 to 100 atoms): 300 to 641 s each on 16 vCPUs (Intel Xeon).", "melt and quench on the learned potential PET-MAD-S 1.6, 2 runs (97 atoms): 6,291 to 6,544 s each on 4 vCPUs (AMD EPYC)."]}